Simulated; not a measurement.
{"formula": "Y2VRu3", "space_group": "Cmmm", "property": "optical response and colour of a metal", "method": {"name": "r²SCAN", "program": "dft", "known_error": "In our tests on 21 metals, its reflectance near 633 nm missed the measured one by 4 percentage points in the median, but by 19 to 28 in copper, TiN and AuAl₂, and in an earlier test by 38 in VN."}, "notes": ["The spectrum is that of independent particles, without local fields or spin–orbit coupling. The free electrons' damping isn't calculated, but taken as 0.1 eV. The transitions between bands are smeared by 0.1 eV, and their lifetimes, which would smooth peaks and dips, are left out.", "A reflectance is a flat surface's at normal incidence, and the colour is that of its mirror reflection in daylight. They and ε are means over polarisations. The film is free-standing and has that mean ε, and the sunlight is AM1.5G. The sphere is far smaller than the wavelength, and a value for a range is a mean over photon energy.", "The lowest plasmon is taken as the first energy at which ε₁ rises through zero with an ε₂ under 2, or under 5 if that zero is sharp. The strongest peak of energy loss can lie far higher. Over 8 eV ε₁ often grazes zero, so the plasmon can be many eV wide, and another zero could have counted. Its energy hasn't been tested against measurement."], "caution": "The crystal's structure or ground state is in some doubt; see the notes after the results.", "structure": {"cell": {"a": 4.576, "b": 13.705, "c": 6.669}, "sites": [["Y", "2a", 0, 0, 0], ["Y", "2d", 0, 0, 0.5], ["Y", "4i", 0, 0.3344, 0], ["V", "4j", 0, 0.3279, 0.5], ["Ru", "4l", 0, 0.5, 0.2735], ["Ru", "8n", 0, 0.177, 0.2847]], "relaxed_in": "r²SCAN", "starting_structure": "a guess, made by putting other elements into a known structure and scaling its cell"}, "values": {"unscreened_plasma_energy_of_free_electrons_eV": 4.24, "least_unscreened_plasma_energy_over_polarisations_eV": 4.06, "polarisation_of_plasmon_and_onset": "along a", "lowest_plasmon_eV": 11.39, "interband_onset_eV": null, "reflectance_percent": {"450 nm": 55, "550 nm": 60, "633 nm": 63, "650 nm": 64}, "permittivity_at_633_nm": {"ε1": -3.5, "ε2": 32}, "interband_ε2": {"0.5 eV": 39, "0.75 eV": 35, "1 eV": 32, "1.25 eV": 34, "1.5 eV": 38, "2 eV": 30, "3 eV": 20, "5 eV": 8.6}, "plasmonic_quality_−ε1/ε2_at_633_nm": 0.11, "colour_CIELAB": {"L*": 82, "a*": 0, "b*": 4, "C*": 4}, "sunlight_absorbed_by_an_opaque_piece_percent": 39, "daylight_through_a_10_nm_film_percent": 16, "width_of_hyperbolic_range_eV": 0.0, "absorption_of_a_small_sphere_in_water_um2_per_um3": {"400 to 700 nm": 11, "700 to 1350 nm": 3.3}, "mean_interband_ε2_from_800_to_2500_nm": 35}, "ground_state": {"method": "r²SCAN", "program": "dft", "energy_above_hull_meV_per_atom": 103, "magnetic_order": "none"}, "notes_on_the_results": {"notes": ["The free electrons' plasma energy is 4.24 eV (4.5 along a, 4.1 along b and 4.1 along c). The plasmon is given for light polarised along a, where the crystal conducts best. That polarisation's ε₁ first rises through zero at 0.88 eV, but with an ε₂ of 27 that is too damped to count as a plasmon. The lowest zero that is sharp, or has little loss, is the plasmon at 11.39 eV.", "Up to 8 eV, the mean ε₂ of the transitions between bands has a local peak of 43 at 1.7 eV. For light polarised along a, the ε₂ of the transitions between bands is already over 1 at 0.3 eV, the lowest energy that is looked at, so no onset is given. A clear window, in which it stays under 1 just above the plasmon, is looked for only where the plasmon lies under 5 eV.", "At 633 nm, by axis, ε is −4.0 + 30i along a, 0.46 + 35i along b and −6.9 + 30i along c.", "The absorption of a small sphere of it in water has no strong, clear peak between 0.5 and 5 eV, but rises to 60 μm² per μm³ by 5 eV. The sphere's plasmon needs ε₁ near −3.5 and a small ε₂.", "From 1.67 eV to 1.98 eV, ε₁ is negative for one polarisation and positive for another, and that is the widest of several such stretches. But to count as hyperbolic it has to be larger in size than ε₂ in both, and no such range is 0.05 eV wide. Within that stretch it comes nearest at 1.78 eV, where ε is 0.87 + 44i along a, 4.8 + 41i along b and −4.4 + 39i along c.", "The remaining notes are on the crystal's structure and ground state.", "The crystal lies 103 meV per atom above another structure of this formula, one built by analogy with a form of Y₂NpRu₃, in space group P6_3/mmc."]}, "run_times": {"this_property": ["r²SCAN single point with independent-particle optics (12 atoms, 320 k-points, 80-point k-mesh for the optics, 207 bands, k·p interpolation between the k-points): 2.5 min on 4 vCPUs (Intel Xeon)."]}}